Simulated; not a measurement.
{"formula": "AuCrS2", "space_group": "R-3m", "property": "surface energy and band edges", "of": {"face": "(0 1 -1 5)", "termination": "half a plane of Au, with S at 1.15 Å beneath it as cut"}, "method": {"name": "r²SCAN on a slab, with HSE06 for the band edges that are marked so", "program": "dft", "known_error": "Magnets with a gap are untested, and on ten faces of other crystals ionisation energies were on average 0.8 eV too low in r²SCAN and 0.4 eV off in HSE06, and up to 1.7 and 1.1 too low."}, "notes": ["The slab was started in the crystal's magnetic order, and no other was tried at the face.", "The band edges are the crystal's own, and leave out the face's states in the gap.", "The moments are sizes, for each element's outermost atoms, however deep those lie. Each is within a sphere whose radius is about 0.4 of its atom's shortest bond, so a change in that bond at the face changes the value by that alone.", "The cut leaves half of one plane on each side, and a face that ends in a whole plane can have very different values.", "The cut breaks 6.5 Cr–S (2.40 Å) and 3.2 Au–S (2.30 Å) bonds per nm², for the two new faces together.", "The slab's atoms weren't shaken in DFT, so any distortion that orders the orbitals at the face may have been missed. In our tests with a U on six faces whose ions have a choice of orbitals, shaking lowered two surface energies, by 12 and 23%.", "The slab is bare and stoichiometric. A learned potential (PET-OMat) chose its cut and starting positions, from which r²SCAN relaxed it, with its middle held. A reconstruction may have been missed.", "The remaining notes are on the crystal's structure and ground state.", "With spin–orbit coupling a gap in r²SCAN is usually too narrow, so it needn't be nearer the real one than the gap without.", "r²SCAN can choose the wrong magnetic order, or give one to a crystal that really has none."], "caution": "Some of these results are doubtful; see the notes after them.", "values": {"surface_energy_J_per_m2": 0.78, "ionisation_energy_eV": 5.71, "electron_affinity_eV": 4.54, "ionisation_energy_hse06_eV": 6.01, "electron_affinity_hse06_eV": 4.15, "gap_at_face_eV": 1.05, "empty_surface_states_below_conduction_bottom_eV": 0.13, "tensile_surface_stress_averaged_over_directions_N_per_m": 0.5, "outer_atoms_move_out_from_slab_middle_A": {"Au": -1.23}, "moment_within_spheres_of_topmost_atoms_μB": {"Cr": 2.71}, "their_moment_within_spheres_in_the_crystal_μB": {"Cr": 2.74}}, "structure": {"cell": {"a": 3.539, "c": 21.336}, "sites": [["Au", "3a", 0, 0, 0], ["Cr", "3b", 0, 0, 0.5], ["S", "6c", 0, 0, 0.1077]], "relaxed_in": "r²SCAN", "starting_structure": "a measured one from the Crystallography Open Database", "slab": {"atoms": 128, "thickness_A": 19.9, "surface_cell": {"a": 7.08, "b": 17.51, "gamma": 90.0}}}, "ground_state": {"method": "r²SCAN", "program": "dft", "energy_above_hull_meV_per_atom": 0, "magnetic_order": "antiferromagnetic"}, "notes_on_the_results": {"notes": ["Relaxing moves Au atoms by up to 1.3 Å, so the values are of a face that has rearranged, and may no longer end as it was cut.", "The values leave out spin–orbit coupling, which takes the crystal's gap from 1.18 to 1.05 eV, and can move both band edges.", "The remaining notes are on the crystal's structure and ground state.", "Without a U, the gap in r²SCAN of a compound with moments on an open d shell can be several times too narrow."]}, "run_times": {"this_property": ["The learned potential PET-OMat, first guess at the structure, which DFT may not use (8 atoms): 8 s on 4 vCPUs (Intel Xeon).", "The learned potential PET-OMat, screening and relaxations of candidate slabs, 3 runs (at most 96 atoms): from 83 s (1 face) to 4.2 min (12 faces) on 16 vCPUs (AMD EPYC), summing to 7.0 min.", "r²SCAN relaxation in a fixed cell, 9 runs (spin-polarised, cell with vacuum): from 36 s (32 atoms, 10 k-points, 4 steps) to 5.8 min (128 atoms, 8 k-points, 4 steps) on 16 vCPUs (AMD EPYC), summing to 18 min.", "r²SCAN single point, 17 runs (spin-polarised): from 19 s (16 atoms, 96 k-points) to 5.4 min (64 atoms, 64 k-points, cell with vacuum) on 16 vCPUs (AMD EPYC), summing to 27 min.", "r²SCAN single point, 3 runs (spin-polarised): from 17 s (8 atoms, 108 k-points) to 49 s (32 atoms, 4 k-points, cell with vacuum) on 4 vCPUs (AMD EPYC), summing to 87 s.", "r²SCAN single point with band energies, 3 runs (spin-polarised, cell with vacuum): from 1.9 min (48 atoms, 12 k-points, bands at 23 k-points) to 11 min (128 atoms, 8 k-points, bands at 17 k-points) on 16 vCPUs (AMD EPYC), summing to 20 min.", "r²SCAN single point with band energies (8 atoms, 49 k-points, bands at 1 k-point, spin-polarised): 8 s on 4 vCPUs (AMD EPYC).", "HSE06 single point with band energies (8 atoms, 49 k-points, bands at 3 k-points, spin-polarised): 30 s on 16 vCPUs (AMD EPYC).", "HSE06 single point, 4 runs (spin-polarised, cell with vacuum): from 1.7 min (32 atoms, 4 k-points) to 17 min (64 atoms, 6 k-points) on 16 vCPUs (AMD EPYC), summing to 36 min.", "Together these used 29 vCPU-hours.", "These runs were for 5 cuts of its faces together."]}}